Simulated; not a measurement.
{"formula": "Mg(IO3)2", "space_group": "P2_1", "property": "Bader charges", "method": {"name": "r²SCAN, with Bader's analysis of the density", "program": "our DFT code", "known_error": "In our tests on over 100 crystals, our DFT code's and VASP's mean charges of an element differed by 0.01 e in the median, and by about 0.3 e at most, in perchlorates, where our DFT code's match a calculation with all the electrons."}, "notes": ["A Bader charge is not an oxidation state: in a salt it's usually smaller, and in an alloy it also counts how the atoms share the space.", "Our own script averages the atoms' charges, and gives any maximum of the density on a bond between two like atoms of a non-metal or metalloid to those atoms.", "The values leave out spin–orbit coupling.", "The remaining notes are on the crystal's structure and ground state.", "The gap in r²SCAN is typically 20 to 30% too narrow, by our tests."], "caution": "The crystal's structure or ground state is in some doubt; see the notes after the results.", "values": {"mean_charges_e": {"Mg": 1.78, "I": 2.74, "O": -1.21}, "mean_basin_volumes_Å3": {"Mg": 4.7, "I": 16.6, "O": 16.1}}, "structure": {"cell": {"a": 5.506, "b": 5.161, "c": 9.457, "beta": 90.33}, "sites": [["Mg", "2a", 0.2325, 0, 0.2455], ["I", "2a", 0.2622, 0.5734, 0.5669], ["I", "2a", 0.2697, 0.0924, 0.8994], ["O", "2a", 0.0127, 0.2331, 0.3731], ["O", "2a", 0.089, 0.2875, 0.7786], ["O", "2a", 0.1567, 0.2143, 0.0662], ["O", "2a", 0.3322, 0.7843, 0.4195], ["O", "2a", 0.4494, 0.7764, 0.1073], ["O", "2a", 0.4712, 0.7216, 0.6925]], "relaxed_in": "r²SCAN", "starting_structure": "a calculated one from the Materials Project"}, "ground_state": {"method": "r²SCAN", "program": "our DFT code", "energy_above_hull_meV_per_atom": 0, "magnetic_order": "none"}, "notes_on_the_results": {"notes": ["The remaining notes are on the crystal's structure and ground state.", "Only estimates put some other structures of this formula higher, so one may still be lower. They rest on stored DFT results in our DFT code's r²SCAN+rVV10, shifted by a fit to the scale of our DFT code's r²SCAN. Only the shift depends on structures that a learned potential relaxed."]}, "run_times": {"this_property": ["Our DFT code, r²SCAN single point with Bader charges (18 atoms, 150 k-points): 12 s on 16 vCPUs (AMD EPYC)."]}}